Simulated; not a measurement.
{"formula": "VIr5Ga4", "space_group": "P4/mmm", "property": "relaxed structure and formation energy", "method": {"name": "r²SCAN", "program": "our DFT code", "known_error": "On magnetic metals in our tests, it missed measured formation enthalpies by 0.08 eV per atom and volumes by 2% on average. Its competing phases and elements may have used any of our builds. Put on one zero, their energies agreed within 0.13 meV per atom in nine of ten, but about one magnetic run in fifty ended in another state."}, "notes": ["A learned potential took the relaxation's first steps, and DFT finished it. No distortion of lower symmetry was looked for, except any that an order of spins or orbitals brings, so the crystal may be unstable against one.", "The values with spin–orbit coupling rest on a further run, with no atom moved and the spins started along c. All the others leave it out. In our tests on six compounds, our DFT code and VASP differed by 0.01 eV per atom on average in the coupling's effect on the formation energy.", "The hull is built from a list of measured and predicted phases of these elements, in the same method. Most of those were relaxed by a learned potential and then loosely by DFT, which in a few left the potential's cell as it was.", "In our tests the cohesive energies of 22 transition metals missed by 0.4 eV per atom on average, and a compound carries its elements' errors in proportion.", "The states at the Fermi level are averaged over about 0.1 eV.", "A label such as Ir1 counts that element's sites, in the structure's order.", "The formation energy is relative to bcc V, fcc Ir and α-Ga.", "Our list of phases has no other structure of this formula, so none was compared.", "A non-collinear magnetic order, of which none was calculated, may be lower.", "r²SCAN can give a metal moments that are too large, or that the real one lacks, and can choose the wrong order."], "caution": "Some of these results are doubtful; see the notes after them.", "values": {"formation_energy_eV_per_atom": -0.464, "energy_above_hull_meV_per_atom": 68, "cohesive_energy_eV_per_atom": 5.63, "band_gap_eV": 0.0, "states_at_fermi_level_per_eV_per_atom": 0.35, "unenhanced_sommerfeld_coefficient_mJ_per_K2_per_mol_of_atoms": 0.82, "density_g_per_cm3": 15.47, "volume_Å3_per_atom": 13.85, "magnetic_order": "antiferromagnetic", "kind_of_order_is_decided_in_this_method": true, "net_moment_μB_per_formula_unit": 0.0, "formation_energy_with_spin_orbit_eV_per_atom": -0.438, "band_gap_with_spin_orbit_eV": 0.0, "states_at_fermi_level_with_spin_orbit_per_eV_per_atom": 0.34, "dimensions_of_bonding": 3, "is_polar": false, "nearest_neighbours_Å": {"Ir–Ga": 2.62, "V–Ir": 2.68}, "neighbours": {"V": "8 Ir at 2.68 Å and 4 V at 2.90 Å [cuboctahedron]", "Ir1": "8 Ga at 2.62 Å and 4 Ir at 2.90 Å", "Ir2": "4 Ga at 2.62 Å, 4 V at 2.68 Å and 4 Ir at 2.90 Å", "Ir3": "8 Ga at 2.62 Å and 4 Ir at 2.90 Å", "Ga1": "8 Ir at 2.62 Å and 4 Ga at 2.90 Å", "Ga2": "8 Ir at 2.62 Å and 4 Ga at 2.90 Å"}, "shortest_distances_of_other_pairs_Å": {"V–Ga": 3.36}, "lowest_mixture_of_other_formulas": [{"formula": "Ir3Ga5", "space_group": "P-4n2", "share_of_atoms": 0.64, "formation_energy_eV_per_atom": -0.517, "structure_is_from": "the Materials Project"}, {"formula": "VIr3", "space_group": "P6_3/mmc", "share_of_atoms": 0.32, "formation_energy_eV_per_atom": -0.554, "structure_is_from": "the Materials Project"}, {"formula": "VIr", "space_group": "Cmmm", "share_of_atoms": 0.04, "formation_energy_eV_per_atom": -0.605, "structure_is_from": "the Materials Project"}], "energy_above_that_mixture_meV_per_atom": 68}, "structure": {"cell": {"a": 2.898, "c": 16.497}, "sites": [["V", "1a", 0, 0, 0], ["Ir", "1d", 0.5, 0.5, 0.5], ["Ir", "2h", 0.5, 0.5, 0.1045], ["Ir", "2h", 0.5, 0.5, 0.3027], ["Ga", "2g", 0, 0, 0.2039], ["Ga", "2g", 0, 0, 0.4014]], "relaxed_in": "r²SCAN", "before_relaxation": {"source": "a calculated one from the Alexandria database", "space_group": "P4/mmm", "cell": {"a": 2.929, "c": 16.572}, "sites": [["V", "1a", 0, 0, 0], ["Ir", "1d", 0.5, 0.5, 0.5], ["Ir", "2h", 0.5, 0.5, 0.1053], ["Ir", "2h", 0.5, 0.5, 0.3022], ["Ga", "2g", 0, 0, 0.2039], ["Ga", "2g", 0, 0, 0.4011]]}}, "notes_on_the_results": {"notes": ["The VIr₃ in the mixture lies 19 meV per atom below a measured form, which is in space group Pm-3m (COD 1538096).", "In its magnetic order, a distortion shifts atoms by up to 0.04 Å, which is averaged out in the structure that is given."]}, "run_times": {"relaxation_and_ground_state": ["The learned potential PET-OMat, first guess at the structure, which DFT may not use (10 atoms): 11 s on 4 vCPUs (Intel Xeon).", "Our DFT code, r²SCAN single point, 5 runs (10 atoms): from 17 s (392 k-points, light settings) to 41 s (392 k-points, spin-polarised, light settings) on 4 vCPUs (Intel Xeon), summing to 2.1 min.", "Our DFT code, r²SCAN single point, 13 runs (spin-polarised): from 8 s (20 atoms, 196 k-points, light settings) to 2.3 min (40 atoms, 128 k-points, light settings) on 16 vCPUs, summing to 9.7 min.", "Our DFT code, r²SCAN relaxation, 4 runs (spin-polarised): from 13 s (10 atoms, 676 k-points, 6 steps) to 4.5 min (40 atoms, 200 k-points, 7 steps) on 16 vCPUs, summing to 8.0 min.", "Our DFT code, r²SCAN single point, 2 runs (20 atoms, spin-polarised, light settings): 16 s (196 k-points) and 93 s (200 k-points) on 16 vCPUs.", "Our DFT code, r²SCAN single point with band energies (40 atoms, 200 k-points, bands at 108 k-points, spin-polarised): 5.6 min on 16 vCPUs (Intel Xeon).", "Our DFT code, r²SCAN single point with density of states (40 atoms, 32 k-points, 256-point k-mesh for the density of states, spin-polarised): 47 s on 16 vCPUs (AMD EPYC).", "Our DFT code, r²SCAN+SOC single point with density of states (40 atoms, 32 k-points, 256-point k-mesh for the density of states): 9.4 min on 16 vCPUs (AMD EPYC).", "Together these used 9.6 vCPU-hours."]}}